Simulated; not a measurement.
{"formula": "CuAu3Al", "space_group": "C2/m", "property": "optical response and colour of a metal", "method": {"name": "r²SCAN", "program": "dft", "known_error": "In our tests on 21 metals, its reflectance near 633 nm missed the measured one by 4 percentage points in the median, but by 19 to 28 in copper, TiN and AuAl₂, and in an earlier test by 38 in VN."}, "notes": ["The spectrum is that of independent particles, without local fields or spin–orbit coupling. The free electrons' damping isn't calculated, but taken as 0.1 eV. The transitions between bands are smeared by 0.1 eV, and their lifetimes, which would smooth peaks and dips, are left out.", "A reflectance is a flat surface's at normal incidence, and the colour is that of its mirror reflection in daylight. They and ε are means over polarisations. The film is free-standing and has that mean ε, and the sunlight is AM1.5G. The sphere is far smaller than the wavelength, and a value for a range is a mean over photon energy.", "r²SCAN puts the filled d bands of Cu and Au too high, so any transitions from them begin too low, in a true metal by some tenths of an eV.", "The lowest plasmon is taken as the first energy at which ε₁ rises through zero with an ε₂ under 2, or under 5 if that zero is sharp."], "structure": {"cell": {"a": 13.937, "b": 4.246, "c": 5.485, "beta": 98.03}, "sites": [["Cu", "4i", 0.2113, 0, 0.1703], ["Au", "4i", 0.0288, 0, 0.2593], ["Au", "4i", 0.1807, 0, 0.6773], ["Au", "4i", 0.3962, 0, 0.0591], ["Al", "4i", 0.3633, 0, 0.5804]], "relaxed_in": "r²SCAN", "starting_structure": "a calculated one from the Alexandria database"}, "values": {"unscreened_plasma_energy_of_free_electrons_eV": 7.07, "least_unscreened_plasma_energy_over_polarisations_eV": 6.59, "polarisation_of_plasmon_and_onset": "in the direction in which the crystal conducts best", "lowest_plasmon_eV": null, "interband_onset_eV": null, "reflectance_percent": {"450 nm": 50, "550 nm": 67, "633 nm": 76, "650 nm": 77}, "permittivity_at_633_nm": {"ε1": -14, "ε2": 9.5}, "interband_ε2": {"0.5 eV": 84, "0.75 eV": 53, "1 eV": 29, "1.25 eV": 20, "1.5 eV": 13, "2 eV": 8.7, "3 eV": 9.3, "5 eV": 5.2}, "plasmonic_quality_−ε1/ε2_at_633_nm": 1.4, "colour_CIELAB": {"L*": 86, "a*": 2, "b*": 15, "C*": 15}, "sunlight_absorbed_by_an_opaque_piece_percent": 24, "daylight_through_a_10_nm_film_percent": 38, "width_of_hyperbolic_range_eV": 0.0, "absorption_of_a_small_sphere_in_water_um2_per_um3": {"400 to 700 nm": 25, "700 to 1350 nm": 2.5}, "mean_interband_ε2_from_800_to_2500_nm": 36}, "ground_state": {"method": "r²SCAN", "program": "dft", "energy_above_hull_meV_per_atom": 37, "magnetic_order": "none"}, "notes_on_the_results": {"notes": ["The free electrons' plasma energy is 7.07 eV (7.6 along b, 7.0 at 21° from c and 6.6 at 13° from a). The plasmon is given for light polarised in the direction in which the crystal conducts best. That polarisation's ε₁ first rises through zero at 6.03 eV, but with an ε₂ of 4.4 that is too damped to count as a plasmon. With such a loss a zero counts only if its width is under a fifth of its energy, and this one's width is more than that energy. That polarisation has no plasmon up to 22 eV.", "For light polarised in the direction in which the crystal conducts best, the ε₂ of the transitions between bands is already over 1 at 0.3 eV, the lowest energy that is looked at, so no onset is given.", "At 633 nm, by axis, ε is −15 + 8.3i at 33° from c, −15 + 7.2i along b and −11 + 13i at 25° from a. Depending on the polarisation, the reflectance runs from 68 to 81%, a contrast of 13 points.", "The absorption of a small sphere of it in water has no strong, clear peak between 0.5 and 5 eV, but rises to 82 μm² per μm³ by 5 eV. The sphere's plasmon needs ε₁ near −3.5 and a small ε₂.", "From 6.03 eV to 8 eV, the highest that is looked at, ε₁ is negative for one polarisation and positive for another. But to count as hyperbolic it has to be larger in size than ε₂ in both, and no such range is 0.05 eV wide. Within that stretch it comes nearest at 7.08 eV, where ε is −0.28 + 3.8i nearly perpendicular to the ab plane and 0.28 + 4.3i along b.", "The remaining notes are on the crystal's structure and ground state.", "The crystal's relaxation began in space group P-1 with 10 atoms in the primitive cell, and ended within 0.03 Å of the higher symmetry of space group C2/m.", "Another structure of this formula, one from Alexandria in space group Cmcm, lies 37 meV per atom below the crystal."]}, "run_times": {"this_property": ["r²SCAN single point with independent-particle optics (10 atoms, 420 k-points, 210-point k-mesh for the optics, 131 bands, k·p interpolation between the k-points): 1.9 min on 16 vCPUs (Intel Xeon)."]}}